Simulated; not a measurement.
{"formula": "Fe3Sn4", "space_group": "C2/m", "property": "a calculation that gave no result", "of": {"calculation": "small strains"}, "method": {"name": "small strains, for the crystal as relaxed in r²SCAN", "program": "The DFT code for the ground state"}, "notes": ["The remaining notes are on the crystal's structure and ground state.", "r²SCAN puts the magnetic metals Cr, Fe and Co too low in energy beside many of their compounds, so one that has been made can seem unstable, most of all where that element is among its competing phases. r²SCAN puts grey tin, the reference for Sn, about 0.1 eV per atom too far below white tin, the metal (against the real difference in Mehl et al., arXiv:2010.07168). So a metal's formation energy can be about 0.1 eV too high for each Sn atom, as our fit to measured intermetallics also finds, with a wide scatter. That changes its energy above the hull only where elemental Sn is a competing phase.", "r²SCAN can give a metal moments that are too large, or that the real one lacks, and can choose the wrong order."], "structure": {"cell": {"a": 12.493, "b": 4.207, "c": 5.342, "beta": 108.24}, "sites": [["Fe", "2a", 0, 0, 0], ["Fe", "4i", 0.2122, 0, 0.3619], ["Sn", "4i", 0.1741, 0, 0.8246], ["Sn", "4i", 0.4353, 0, 0.684]], "relaxed_in": "r²SCAN", "starting_structure": "a calculated one from the Alexandria database"}, "ground_state": {"method": "r²SCAN", "program": "dft", "energy_above_hull_meV_per_atom": 117, "magnetic_order": "antiferromagnetic"}, "notes_on_the_results": {"notes": ["A strained cell's electrons did not reach self-consistency."]}, "run_times": {"this_calculation": ["r²SCAN relaxation in a fixed cell for the elastic constants (14 atoms, 11×11×11 k-mesh, spin-polarised, 5 steps): 15 min on 16 vCPUs (AMD EPYC).", "r²SCAN relaxation in a fixed cell for the elastic constants, with its SCF unconverged, 4 runs (14 atoms, 11×11×11 k-mesh, spin-polarised): 9.4 to 20 min each on 16 vCPUs (AMD EPYC), summing to 59 min.", "Together these used 20 vCPU-hours."]}}